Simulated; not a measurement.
{"formula": "ZnGa4Al", "space_group": "C2/c", "property": "electric field gradients and quadrupole couplings", "method": {"name": "r²SCAN", "program": "dft", "known_error": "In our tests on 74 crystals, 83 quadrupole couplings of various elements lay typically 10% from the measured ones, and within 25% four times in five, though small ones can be far off."}, "notes": ["The gradients are for atoms at rest. Vzz is the tensor's principal value of largest size. A coupling is the size of eQVzz/h, for the isotope's tabulated quadrupole moment Q (Stone, IAEA, INDC(NDS)-0833, 2021). A site's number counts its element's sites in the structure's order."], "caution": "Some of these results are doubtful; see the notes after them.", "structure": {"cell": {"a": 5.532, "b": 14.583, "c": 5.642, "beta": 112.65}, "sites": [["Zn", "4e", 0, 0.1305, 0.25], ["Ga", "8f", 0.2512, 0.2903, 0.2581], ["Ga", "8f", 0.2614, 0.0276, 0.8074], ["Al", "4e", 0, 0.631, 0.25]], "relaxed_in": "r²SCAN", "starting_structure": "a calculated one from the Alexandria database"}, "values": {"sites": {"Zn": {"Vzz_1e21_V_per_m2": 3.97, "asymmetry": 0.49, "isotope": "67Zn", "quadrupole_coupling_size_MHz": 11.7, "highest_NQR_line_MHz": 3.37}, "Ga1": {"Vzz_1e21_V_per_m2": -3.76, "asymmetry": 0.83, "isotope": "69Ga", "quadrupole_coupling_size_MHz": 15.6, "highest_NQR_line_MHz": 8.62}, "Ga2": {"Vzz_1e21_V_per_m2": -3.55, "asymmetry": 0.92, "isotope": "69Ga", "quadrupole_coupling_size_MHz": 14.7, "highest_NQR_line_MHz": 8.32}, "Al": {"Vzz_1e21_V_per_m2": 1.02, "asymmetry": 0.52, "Vzz_axis": "at 84° to its shortest bond (to Ga)", "isotope": "27Al", "quadrupole_coupling_size_MHz": 3.63, "highest_NQR_line_MHz": 1.04}}}, "ground_state": {"method": "r²SCAN", "program": "dft", "energy_above_hull_meV_per_atom": 115, "magnetic_order": "none"}, "notes_on_the_results": {"notes": ["At Al, a coarser mesh of k-points changes the gradient by 5%.", "By Löwdin's projections, Al's p orbital along the axis of Vzz holds 0.60 electrons, and the two across it 0.73 each on average. These counts move charge from anions to cations, so they compare only between sites with like neighbours, and to about 0.03 electron. In our tests an imbalance of under 0.2 electron followed the gradient poorly.", "At Zn, Ga1 and Ga2, a coarser mesh of k-points may change the gradient by up to a quarter, or by 0.04 × 10²¹ V/m² where it is small.", "Where the asymmetry is near 1, Vzz's sign and axis say little."]}, "run_times": {"this_property": ["r²SCAN single point with electric field gradients, 2 runs (12 atoms): 13 s (450 k-points) and 22 s (1,056 k-points) on 16 vCPUs (AMD EPYC).", "r²SCAN single point (12 atoms, 480 k-points): 19 s on 16 vCPUs (AMD EPYC).", "Together these used 14 vCPU-minutes."]}}